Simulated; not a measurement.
{"formula": "Tm2GeI2", "space_group": "R-3m", "property": "refractive index and optical absorption", "method": {"name": "r²SCAN+rVV10 by independent particles, moved to HSE06's gap, without excitons, local fields, phonons or spin–orbit coupling", "program": "our DFT code", "known_error": "We have no test with 4f electrons held in the core, and in our tests on 54 other crystals with direct gaps over 1.2 eV, it missed the refractive index measured below the gap by 3% on average."}, "notes": ["Local fields would lower the index and the absorption most for light polarised perpendicular to its layers. In our tests on four layered semiconductors, that index less the one within the layers was 0.2 to 0.6 too high, so a large birefringence may be half the real one, and a small one many times too small or of the wrong sign. If p, d or f levels of I form a band edge, spin–orbit coupling mixes them, which can shrink the spread between polarisations. The 4f electrons of Tm are held in the core, so every transition from or to them is missing, and the real crystal can absorb light below these onsets.", "Spin–orbit coupling, which is left out, narrows the band gap by an estimated 0.11 eV, but hardly changes the least direct one.", "The onsets share the error of HSE06's gap. In our tests on six semiconductors with 4f electrons in the core, HSE06's gap was narrower than the measured one, mostly an edge of absorption, by 0.35 eV on average and by up to 0.6.", "Coordinates of k are in the reciprocal axes of the conventional cell.", "The remaining notes are on the crystal's structure and ground state.", "Tm is calculated as trivalent, with its 4f electrons held in the core, so their moment and levels are left out. Its PAW file is pslibrary's, regenerated with an added f projector that was set by agreement with VASP.", "Tm's empty 4f level may really lie below the conduction band, and narrow the gap. Tm is really divalent in salts such as its diiodide, but is held trivalent here. So this crystal may really lie above a mixture that holds Tm²⁺.", "With spin–orbit coupling a gap in r²SCAN+rVV10 is usually too narrow, so it needn't be nearer the real one than the gap without.", "The ground state's values with spin–orbit coupling are our DFT code's without it, plus the changes that VASP finds in r²SCAN, since our DFT code can't add it with our PAW files that hold 4f electrons in the core."], "caution": "The crystal's structure or ground state is in some doubt; see the notes after the results.", "values": {"refractive_index_at_long_wavelengths": 3.27, "electronic_permittivity": 10.7, "refractive_index_at_589_nm": 2.81, "refractive_index_at_589_nm_by_polarisation": {"across c": 2.71, "along c": 3.17}, "birefringence_at_long_wavelengths": 0.742, "birefringence_at_589_nm": 0.463, "abbe_number": null, "onset_of_direct_absorption_at_1_per_μm_eV": 1.05, "onset_above_band_gap_eV": 0.51, "onset_of_direct_absorption_at_10_per_μm_eV": 1.07, "direct_absorption_at_589_nm_per_μm": 24, "efficiency_of_an_ideal_solar_cell_0.5_μm_thick_by_direct_absorption_percent": 11.1}, "structure": {"cell": {"a": 4.147, "c": 31.296}, "sites": [["Tm", "6c", 0, 0, 0.3816], ["Ge", "3a", 0, 0, 0], ["I", "6c", 0, 0, 0.2219]], "relaxed_in": "r²SCAN+rVV10", "starting_structure": "a calculated one, made by putting other elements into a structure from the Materials Project or the Crystallography Open Database and relaxing it with the learned potential PET-OMat"}, "ground_state": {"method": "r²SCAN+rVV10", "program": "our DFT code", "energy_above_hull_meV_per_atom": 0, "magnetic_order_without_4f_moments": "none"}, "notes_on_the_results": {"notes": ["Every transition is moved up by 0.24 eV, which makes the least direct gap 1.05 eV, as in HSE06. The band gap in HSE06 is 0.53 eV, and without phonons nothing is absorbed between the two.", "The transition across r²SCAN+rVV10's least direct gap, at the zone-boundary point k = (0.5, 0, 0.5), is allowed: its Kane energy 2|p|²/m is 1.69 eV, as a mean over polarisations (2.5 across c and 0.00 along c).", "Some polarisation reaches 1 per μm at 1.05 eV, and at 1.62 eV all of them do, a spread of 0.58 eV. By axis, it is first reached at 1.05 eV across c and 1.62 eV along c.", "Up to 8 eV, the mean ε₂, smoothed by 0.1 eV, has peaks of 11 at 1.2 eV, 7.6 at 4.9 eV and 11 at 6.3 eV.", "Light of 589 nm lies above the direct gap, so the index there is the real part of a complex one, which we haven't tested and which can change fast with the wavelength. The mean index doesn't rise from 656 nm to 486, where it is 2.78 and 2.24, so it has no Abbe number.", "Sunlight (AM1.5G) offers 65.7 mA/cm² above the band gap of 0.53 eV, of which a film 500 nm thick on a mirror, with no reflection at its front, absorbs 45.8 by direct transitions. With only the radiative loss of a perfect absorber with that gap, a film's efficiency would be 11.1%. With so indirect a gap a real film also absorbs with a phonon's help, as silicon does, and could be far more efficient.", "The remaining notes are on the crystal's structure and ground state.", "Learned potentials relaxed some other structures of this formula and put them higher, and DFT didn't calculate them, so one may still be lower.", "The ground state's band edges weren't searched for again with spin–orbit coupling, so its gap with that may be too wide.", "In r²SCAN+rVV10, a gap as narrow as this crystal's is often half the real one, or less."]}, "run_times": {"this_property": ["Our DFT code, HSE06 single point with band energies (5 atoms, 100 k-points, bands at 2 k-points): 6.0 min on 16 vCPUs (AMD EPYC).", "Our DFT code, r²SCAN+rVV10 single point with independent-particle optics (5 atoms, 338 k-points, 169-point k-mesh for the optics, 73 bands, k·p interpolation between the k-points): 46 s on 4 vCPUs (Intel Xeon).", "Our DFT code, r²SCAN+rVV10 single point with independent-particle optics (5 atoms, 338 k-points, 1 k-point for the optics, 19 empty bands): 28 s on 4 vCPUs (Intel Xeon).", "Together these used 1.7 vCPU-hours."]}}